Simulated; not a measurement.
{"formula": "Ti4InBiN2", "space_group": "P-6m2", "property": "orbital make-up of the electronic states", "method": {"name": "r²SCAN, with Löwdin's projections of the states", "program": "our DFT code", "known_error": "In our tests on 61 crystals, our DFT code and VASP agreed within 0.05 eV on a centre and 1 point on a share nine times in ten, but another choice of orbitals often changes a share by 10 to 60% of itself, and typically moves a centre by 0.1 eV, or by 0.3 for an early metal's d and 0.7 for a metal's p."}, "notes": ["Our DFT code projects the states on free atoms' orbitals, made orthogonal by Löwdin's method, and our own script averages over energy, so counts and shares are approximate.", "A shell's centre is the mean energy of the middle 80% of its filled states, over all its element's atoms, and its marks are the means around their 10% and 90% points. Its count includes its share of the bonds, so a formally empty shell has one too.", "What a shell has below the lowest energy that is counted, as in the 2s bands of N, O and F, is left out, so its count can be short.", "Energies are from the Fermi level, and states are counted down to −12 eV, or −17 for In 5s and Bi 6s. A shell may have gaps between its marks, so its centre is a mean and needn't be a level. Weight in a distant band can pull a mark far out, and the centre too.", "Densities of states are of both spins, and are converged to about 5%, except beside narrow peaks and in dips. Those at the Fermi level are averaged over about 0.1 eV, so beside a steep edge they take in its tail.", "The rest of the states lies in shells that aren't named, such as most elements' outer s, or in no orbital, as between the atoms. Most metals' empty p shells aren't projected on, so their neighbours' counts and shares take in part of that weight.", "These states are calculated without spin–orbit coupling, which would split Bi 6p and In 5p."], "structure": {"cell": {"a": 3.212, "c": 13.424}, "sites": [["Ti", "2g", 0, 0, 0.3275], ["Ti", "2h", "1/3", "2/3", 0.1776], ["In", "1a", 0, 0, 0], ["Bi", "1d", "1/3", "2/3", 0.5], ["N", "2i", "2/3", "1/3", 0.2525]], "relaxed_in": "r²SCAN", "starting_structure": "a calculated one from the Open Quantum Materials Database"}, "values": {"filled_shells": {"Ti 3d": {"electrons_per_atom": 2.8, "centre_eV": -2.43, "lower_mark_eV": -5.9, "upper_mark_eV": -0.3}, "In 5s": {"electrons_per_atom": 1.2, "centre_eV": -5.71, "lower_mark_eV": -8.6, "upper_mark_eV": -2.5}, "In 5p": {"electrons_per_atom": 2.3, "centre_eV": -2.9, "lower_mark_eV": -7.0, "upper_mark_eV": -1.1}, "Bi 6s": {"electrons_per_atom": 1.7, "centre_eV": -11.99, "lower_mark_eV": -14.3, "upper_mark_eV": -6.9}, "Bi 6p": {"electrons_per_atom": 3.3, "centre_eV": -3.96, "lower_mark_eV": -6.4, "upper_mark_eV": -1.2}, "N 2p": {"electrons_per_atom": 4.1, "centre_eV": -5.54, "lower_mark_eV": -6.6, "upper_mark_eV": -4.5}}, "states_at_the_fermi_level_per_eV_per_atom": 0.61, "mean_states_per_eV_per_atom_in_ranges_from_the_fermi_level": {"−1.5 to 0 eV": 0.49, "−0.3 to 0 eV": 0.7, "0 to 0.3 eV": 0.6, "0 to 1.5 eV": 0.79}, "shares_at_the_fermi_level_percent": {"Ti 3d": 79, "Bi 6p": 8, "In 5p": 5, "N 2p": 3, "In 5s": 1, "the rest": 3}, "states_at_the_fermi_level_per_eV_per_atom_of_its_element": {"Ti 3d": 0.97, "In 5s": 0.06, "In 5p": 0.25, "Bi 6s": 0.018, "Bi 6p": 0.39, "N 2p": 0.064}}, "ground_state": {"method": "r²SCAN", "program": "our DFT code", "energy_above_hull_meV_per_atom": 110, "magnetic_order": "none"}, "notes_on_the_results": {"notes": ["Within 1.5 eV of the Fermi level the density of states, per eV and atom and averaged over about 0.1 eV, is highest (1.27) at +1.45 eV. Within 1.5 eV of the Fermi level it is lowest (0.33) at −0.95 eV."]}, "run_times": {"this_property": ["Our DFT code, r²SCAN single point with density of states (8 atoms, 507 k-points, 2,880-point k-mesh for the density of states): 43 s on 4 vCPUs (AMD EPYC)."]}}